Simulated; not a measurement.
{"formula": "Sr2BiV3O11", "space_group": "P-1", "property": "infrared spectrum", "method": {"name": "r²SCAN, from the harmonic vibrations at Γ and the Born charges", "program": "dft", "known_error": "In our tests of r²SCAN on 200 measured infrared and Raman lines of 41 crystals, half of the frequencies were within 1.6% and nine in ten within 7%, soft ones worst, but no intensity was compared with a measurement."}, "notes": ["By symmetry, the optical modes are 51Ag, seen in Raman spectra alone; and 48Au, seen in infrared spectra alone.", "Only a few kinds of bond are examined in naming a mode's motion, so it may also stretch others.", "The lines are at their harmonic, transverse frequencies. Stability away from Γ wasn't calculated. Intensities are areas, averaged over directions and for a mole of the formula as it's written. A relative one has the largest as 100, and is null where symmetry forbids the line. Only the main shares of the kinetic energy are given.", "The values leave out spin–orbit coupling."], "caution": "Some of these results are doubtful; see the notes after them.", "values": {"infrared_active_lines": 48, "strongest_line_cm-1": 783, "its_intensity_km_per_mol": 3142, "total_intensity_km_per_mol": 15833, "highest_polar_longitudinal_frequency_cm-1": 985, "lines": [{"frequency_cm-1": 47, "symmetry": "Ag", "relative_intensity": null, "raman_active": true, "kinetic_energy": "Bi 70%, O 19%"}, {"frequency_cm-1": 54, "symmetry": "Ag", "relative_intensity": null, "raman_active": true, "kinetic_energy": "Bi 51%, O 22%, Sr 17%"}, {"frequency_cm-1": 60, "symmetry": "Au", "relative_intensity": 1, "raman_active": false, "kinetic_energy": "Sr 44%, Bi 30%, O 20%"}, {"frequency_cm-1": 65, "symmetry": "Ag", "relative_intensity": null, "raman_active": true, "kinetic_energy": "Sr 75%, O 16%"}, {"frequency_cm-1": 73, "symmetry": "Au", "relative_intensity": 0, "raman_active": false, "kinetic_energy": "Sr 44%, Bi 29%, O 16%"}, {"frequency_cm-1": 74, "symmetry": "Au", "relative_intensity": 2, "raman_active": false, "kinetic_energy": "Sr 44%, Bi 41%"}, {"frequency_cm-1": 81, "symmetry": "Ag", "relative_intensity": null, "raman_active": true, "kinetic_energy": "Sr 46%, O 29%, V 19%"}, {"frequency_cm-1": 82, "symmetry": "Au", "relative_intensity": 2, "raman_active": false, "kinetic_energy": "Sr 57%, O 21%, V 17%"}, {"frequency_cm-1": 85, "symmetry": "Ag", "relative_intensity": null, "raman_active": true, "kinetic_energy": "O 31%, Sr 29%, Bi 28%"}, {"frequency_cm-1": 90, "symmetry": "Ag", "relative_intensity": null, "raman_active": true, "kinetic_energy": "Sr 49%, Bi 26%"}, {"frequency_cm-1": 96, "symmetry": "Au", "relative_intensity": 2, "raman_active": false, "kinetic_energy": "O 39%, Sr 24%, Bi 21%"}, {"frequency_cm-1": 97, "symmetry": "Au", "relative_intensity": 2, "raman_active": false, "kinetic_energy": "Sr 39%, O 39%, V 17%"}, {"frequency_cm-1": 98, "symmetry": "Ag", "relative_intensity": null, "raman_active": true, "kinetic_energy": "Sr 53%, O 24%, V 16%"}, {"frequency_cm-1": 101, "symmetry": "Ag", "relative_intensity": null, "raman_active": true, "kinetic_energy": "O 36%, Sr 26%, V 26%"}, {"frequency_cm-1": 110, "symmetry": "Ag", "relative_intensity": null, "raman_active": true, "kinetic_energy": "Sr 38%, O 30%, V 18%"}, {"frequency_cm-1": 110, "symmetry": "Au", "relative_intensity": 4, "raman_active": false, "kinetic_energy": "O 58%, Bi 18%"}, {"frequency_cm-1": 115, "symmetry": "Ag", "relative_intensity": null, "raman_active": true, "kinetic_energy": "O 41%, Bi 30%, Sr 19%"}, {"frequency_cm-1": 122, "symmetry": "Au", "relative_intensity": 8, "raman_active": false, "kinetic_energy": "O 55%, V 25%"}, {"frequency_cm-1": 123, "symmetry": "Ag", "relative_intensity": null, "raman_active": true, "kinetic_energy": "O 39%, Sr 31%, Bi 15%"}, {"frequency_cm-1": 124, "symmetry": "Au", "relative_intensity": 5, "raman_active": false, "kinetic_energy": "Sr 54%, O 35%"}, {"frequency_cm-1": 124, "symmetry": "Ag", "relative_intensity": null, "raman_active": true, "kinetic_energy": "O 44%, V 36%, Sr 20%"}, {"frequency_cm-1": 128, "symmetry": "Au", "relative_intensity": 5, "raman_active": false, "kinetic_energy": "O 56%, V 29%"}, {"frequency_cm-1": 132, "symmetry": "Ag", "relative_intensity": null, "raman_active": true, "kinetic_energy": "O 51%, V 20%, Sr 20%"}, {"frequency_cm-1": 135, "symmetry": "Ag", "relative_intensity": null, "raman_active": true, "kinetic_energy": "O 58%, V 21%, Sr 17%"}, {"frequency_cm-1": 136, "symmetry": "Au", "relative_intensity": 11, "raman_active": false, "kinetic_energy": "O 50%, Sr 31%"}, {"frequency_cm-1": 139, "symmetry": "Ag", "relative_intensity": null, "raman_active": true, "kinetic_energy": "O 44%, Sr 39%"}, {"frequency_cm-1": 148, "symmetry": "Au", "relative_intensity": 11, "raman_active": false, "kinetic_energy": "O 54%, Sr 23%, V 16%"}, {"frequency_cm-1": 151, "symmetry": "Au", "relative_intensity": 4, "raman_active": false, "kinetic_energy": "O 57%, V 19%"}, {"frequency_cm-1": 152, "symmetry": "Ag", "relative_intensity": null, "raman_active": true, "kinetic_energy": "O 63%"}, {"frequency_cm-1": 163, "symmetry": "Ag", "relative_intensity": null, "raman_active": true, "kinetic_energy": "O 66%, V 21%"}, {"frequency_cm-1": 164, "symmetry": "Au", "relative_intensity": 5, "raman_active": false, "kinetic_energy": "O 69%, V 17%"}, {"frequency_cm-1": 166, "symmetry": "Ag", "relative_intensity": null, "raman_active": true, "kinetic_energy": "O 63%, V 25%"}, {"frequency_cm-1": 168, "symmetry": "Au", "relative_intensity": 6, "raman_active": false, "kinetic_energy": "O 53%, V 31%"}, {"frequency_cm-1": 171, "symmetry": "Au", "relative_intensity": 5, "raman_active": false, "kinetic_energy": "O 71%, V 19%"}, {"frequency_cm-1": 176, "symmetry": "Ag", "relative_intensity": null, "raman_active": true, "kinetic_energy": "O 78%, V 16%"}, {"frequency_cm-1": 179, "symmetry": "Au", "relative_intensity": 4, "raman_active": false, "kinetic_energy": "O 62%, V 18%, Sr 17%"}, {"frequency_cm-1": 184, "symmetry": "Ag", "relative_intensity": null, "raman_active": true, "kinetic_energy": "O 70%, V 21%"}, {"frequency_cm-1": 191, "symmetry": "Ag", "relative_intensity": null, "raman_active": true, "kinetic_energy": "O 74%, V 23%"}, {"frequency_cm-1": 195, "symmetry": "Au", "relative_intensity": 2, "raman_active": false, "kinetic_energy": "O 67%, Sr 18%"}, {"frequency_cm-1": 201, "symmetry": "Au", "relative_intensity": 2, "raman_active": false, "kinetic_energy": "O 71%"}, {"frequency_cm-1": 202, "symmetry": "Ag", "relative_intensity": null, "raman_active": true, "kinetic_energy": "O 89%"}, {"frequency_cm-1": 209, "symmetry": "Ag", "relative_intensity": null, "raman_active": true, "kinetic_energy": "O 56%, Sr 29%"}, {"frequency_cm-1": 215, "symmetry": "Au", "relative_intensity": 2, "raman_active": false, "kinetic_energy": "O 91%", "motion": "turns VO₄ groups"}, {"frequency_cm-1": 219, "symmetry": "Au", "relative_intensity": 2, "raman_active": false, "kinetic_energy": "O 67%, Sr 20%"}, {"frequency_cm-1": 225, "symmetry": "Ag", "relative_intensity": null, "raman_active": true, "kinetic_energy": "O 61%, Sr 20%, V 19%"}, {"frequency_cm-1": 238, "symmetry": "Au", "relative_intensity": 0, "raman_active": false, "kinetic_energy": "O 87%", "motion": "bends V₂O₇ groups"}, {"frequency_cm-1": 246, "symmetry": "Ag", "relative_intensity": null, "raman_active": true, "kinetic_energy": "O 82%, V 15%", "motion": "bends V₂O₇ groups"}, {"frequency_cm-1": 253, "symmetry": "Au", "relative_intensity": 0, "raman_active": false, "kinetic_energy": "O 76%, V 22%", "motion": "bends V₂O₇ groups"}, {"frequency_cm-1": 254, "symmetry": "Ag", "relative_intensity": null, "raman_active": true, "kinetic_energy": "O 83%", "motion": "bends V₂O₇ groups"}, {"frequency_cm-1": 285, "symmetry": "Au", "relative_intensity": 0, "raman_active": false, "kinetic_energy": "O 78%, V 20%", "motion": "bends V₂O₇ groups"}, {"frequency_cm-1": 286, "symmetry": "Ag", "relative_intensity": null, "raman_active": true, "kinetic_energy": "O 91%", "motion": "bends V₂O₇ groups"}, {"frequency_cm-1": 291, "symmetry": "Au", "relative_intensity": 3, "raman_active": false, "kinetic_energy": "O 91%", "motion": "bends V₂O₇ groups"}, {"frequency_cm-1": 297, "symmetry": "Ag", "relative_intensity": null, "raman_active": true, "kinetic_energy": "O 90%", "motion": "bends V₂O₇ groups"}, {"frequency_cm-1": 315, "symmetry": "Ag", "relative_intensity": null, "raman_active": true, "kinetic_energy": "O 83%, V 16%", "motion": "bends V₂O₇ groups"}, {"frequency_cm-1": 323, "symmetry": "Au", "relative_intensity": 6, "raman_active": false, "kinetic_energy": "O 92%"}, {"frequency_cm-1": 325, "symmetry": "Au", "relative_intensity": 1, "raman_active": false, "kinetic_energy": "O 90%", "motion": "bends V₂O₇ groups"}, {"frequency_cm-1": 332, "symmetry": "Au", "relative_intensity": 4, "raman_active": false, "kinetic_energy": "O 85%", "motion": "bends V₂O₇ groups"}, {"frequency_cm-1": 335, "symmetry": "Ag", "relative_intensity": null, "raman_active": true, "kinetic_energy": "O 92%", "motion": "bends V₂O₇ groups"}, {"frequency_cm-1": 345, "symmetry": "Ag", "relative_intensity": null, "raman_active": true, "kinetic_energy": "O 94%", "motion": "bends VO₄ groups"}, {"frequency_cm-1": 349, "symmetry": "Au", "relative_intensity": 2, "raman_active": false, "kinetic_energy": "O 93%", "motion": "bends VO₄ groups"}, {"frequency_cm-1": 353, "symmetry": "Au", "relative_intensity": 2, "raman_active": false, "kinetic_energy": "O 86%", "motion": "bends VO₄ groups"}, {"frequency_cm-1": 353, "symmetry": "Ag", "relative_intensity": null, "raman_active": true, "kinetic_energy": "O 90%", "motion": "bends V₂O₇ groups"}, {"frequency_cm-1": 362, "symmetry": "Ag", "relative_intensity": null, "raman_active": true, "kinetic_energy": "O 92%", "motion": "bends V₂O₇ groups"}, {"frequency_cm-1": 365, "symmetry": "Au", "relative_intensity": 0, "raman_active": false, "kinetic_energy": "O 92%"}, {"frequency_cm-1": 367, "symmetry": "Ag", "relative_intensity": null, "raman_active": true, "kinetic_energy": "O 90%"}, {"frequency_cm-1": 372, "symmetry": "Ag", "relative_intensity": null, "raman_active": true, "kinetic_energy": "O 87%", "motion": "bends VO₄ groups"}, {"frequency_cm-1": 382, "symmetry": "Au", "relative_intensity": 1, "raman_active": false, "kinetic_energy": "O 86%"}, {"frequency_cm-1": 399, "symmetry": "Ag", "relative_intensity": null, "raman_active": true, "kinetic_energy": "O 82%, V 17%", "motion": "bends V₂O₇ groups"}, {"frequency_cm-1": 404, "symmetry": "Au", "relative_intensity": 3, "raman_active": false, "kinetic_energy": "O 77%, V 23%"}, {"frequency_cm-1": 411, "symmetry": "Au", "relative_intensity": 0, "raman_active": false, "kinetic_energy": "O 81%, V 18%"}, {"frequency_cm-1": 411, "symmetry": "Ag", "relative_intensity": null, "raman_active": true, "kinetic_energy": "O 78%, V 21%", "motion": "bends VO₄ groups"}, {"frequency_cm-1": 427, "symmetry": "Ag", "relative_intensity": null, "raman_active": true, "kinetic_energy": "O 87%", "motion": "bends V₂O₇ groups"}, {"frequency_cm-1": 428, "symmetry": "Au", "relative_intensity": 2, "raman_active": false, "kinetic_energy": "O 87%", "motion": "bends V₂O₇ groups"}, {"frequency_cm-1": 439, "symmetry": "Ag", "relative_intensity": null, "raman_active": true, "kinetic_energy": "O 80%, V 19%", "motion": "bends V₂O₇ groups"}, {"frequency_cm-1": 440, "symmetry": "Au", "relative_intensity": 0, "raman_active": false, "kinetic_energy": "O 81%, V 19%", "motion": "bends V₂O₇ groups"}, {"frequency_cm-1": 591, "symmetry": "Au", "relative_intensity": 2, "raman_active": false, "kinetic_energy": "O 63%, V 37%", "motion": "stretches V–O symmetrically"}, {"frequency_cm-1": 596, "symmetry": "Ag", "relative_intensity": null, "raman_active": true, "kinetic_energy": "O 63%, V 37%", "motion": "stretches V–O symmetrically"}, {"frequency_cm-1": 675, "symmetry": "Au", "relative_intensity": 66, "raman_active": false, "kinetic_energy": "O 65%, V 35%", "motion": "stretches V–O antisymmetrically"}, {"frequency_cm-1": 685, "symmetry": "Ag", "relative_intensity": null, "raman_active": true, "kinetic_energy": "O 65%, V 35%", "motion": "stretches V–O antisymmetrically"}, {"frequency_cm-1": 726, "symmetry": "Ag", "relative_intensity": null, "raman_active": true, "kinetic_energy": "O 71%, V 29%", "motion": "stretches V–O antisymmetrically"}, {"frequency_cm-1": 742, "symmetry": "Au", "relative_intensity": 85, "raman_active": false, "kinetic_energy": "O 73%, V 27%", "motion": "stretches V–O antisymmetrically"}, {"frequency_cm-1": 781, "symmetry": "Ag", "relative_intensity": null, "raman_active": true, "kinetic_energy": "O 64%, V 36%", "motion": "stretches V–O antisymmetrically"}, {"frequency_cm-1": 783, "symmetry": "Au", "relative_intensity": 100, "raman_active": false, "kinetic_energy": "O 64%, V 36%", "motion": "stretches V–O antisymmetrically"}, {"frequency_cm-1": 797, "symmetry": "Ag", "relative_intensity": null, "raman_active": true, "kinetic_energy": "O 73%, V 27%", "motion": "stretches V–O antisymmetrically"}, {"frequency_cm-1": 804, "symmetry": "Au", "relative_intensity": 34, "raman_active": false, "kinetic_energy": "O 73%, V 27%", "motion": "stretches V–O antisymmetrically"}, {"frequency_cm-1": 822, "symmetry": "Ag", "relative_intensity": null, "raman_active": true, "kinetic_energy": "O 71%, V 29%", "motion": "stretches V–O antisymmetrically"}, {"frequency_cm-1": 836, "symmetry": "Au", "relative_intensity": 13, "raman_active": false, "kinetic_energy": "O 69%, V 31%", "motion": "stretches V–O antisymmetrically"}, {"frequency_cm-1": 849, "symmetry": "Au", "relative_intensity": 25, "raman_active": false, "kinetic_energy": "O 79%, V 21%", "motion": "stretches V–O antisymmetrically"}, {"frequency_cm-1": 851, "symmetry": "Au", "relative_intensity": 13, "raman_active": false, "kinetic_energy": "O 76%, V 24%", "motion": "stretches V–O"}, {"frequency_cm-1": 852, "symmetry": "Ag", "relative_intensity": null, "raman_active": true, "kinetic_energy": "O 78%, V 22%", "motion": "stretches V–O"}, {"frequency_cm-1": 867, "symmetry": "Ag", "relative_intensity": null, "raman_active": true, "kinetic_energy": "O 80%, V 20%", "motion": "stretches V–O"}, {"frequency_cm-1": 875, "symmetry": "Au", "relative_intensity": 12, "raman_active": false, "kinetic_energy": "O 79%, V 21%", "motion": "stretches V–O"}, {"frequency_cm-1": 884, "symmetry": "Ag", "relative_intensity": null, "raman_active": true, "kinetic_energy": "O 80%, V 20%", "motion": "stretches V–O"}, {"frequency_cm-1": 906, "symmetry": "Au", "relative_intensity": 19, "raman_active": false, "kinetic_energy": "O 79%, V 21%", "motion": "stretches V–O"}, {"frequency_cm-1": 917, "symmetry": "Ag", "relative_intensity": null, "raman_active": true, "kinetic_energy": "O 83%, V 17%", "motion": "stretches V–O"}, {"frequency_cm-1": 919, "symmetry": "Au", "relative_intensity": 0, "raman_active": false, "kinetic_energy": "O 84%, V 16%", "motion": "stretches V–O"}, {"frequency_cm-1": 927, "symmetry": "Ag", "relative_intensity": null, "raman_active": true, "kinetic_energy": "O 76%, V 24%", "motion": "stretches V–O"}, {"frequency_cm-1": 945, "symmetry": "Au", "relative_intensity": 20, "raman_active": false, "kinetic_energy": "O 81%, V 19%", "motion": "stretches V–O"}, {"frequency_cm-1": 961, "symmetry": "Ag", "relative_intensity": null, "raman_active": true, "kinetic_energy": "O 80%, V 20%", "motion": "stretches V–O"}]}, "structure": {"cell": {"a": 6.984, "b": 7.009, "c": 10.225, "alpha": 98.87, "beta": 95.76, "gamma": 92.54}, "sites": [["Sr", "2i", 0.147, 0.2543, 0.4761], ["Sr", "2i", 0.1583, 0.6079, 0.8646], ["Bi", "2i", 0.3468, 0.076, 0.1406], ["V", "2i", 0.1392, 0.1114, 0.8351], ["V", "2i", 0.3423, 0.7634, 0.5391], ["V", "2i", 0.3683, 0.5769, 0.237], ["O", "2i", 0.0451, 0.0578, 0.2327], ["O", "2i", 0.084, 0.2584, 0.9726], ["O", "2i", 0.1634, 0.4655, 0.2633], ["O", "2i", 0.1861, 0.9139, 0.489], ["O", "2i", 0.2002, 0.2576, 0.7301], ["O", "2i", 0.1998, 0.6041, 0.5986], ["O", "2i", 0.3276, 0.7493, 0.1375], ["O", "2i", 0.3285, 0.9719, 0.8927], ["O", "2i", 0.4686, 0.1264, 0.3506], ["O", "2i", 0.4734, 0.6596, 0.4055], ["O", "2i", 0.4926, 0.4026, 0.1561]], "relaxed_in": "r²SCAN", "starting_structure": "a calculated one from the Materials Project"}, "ground_state": {"method": "r²SCAN", "program": "dft", "energy_above_hull_meV_per_atom": 0, "magnetic_order": "none"}, "notes_on_the_results": {"notes": ["The second strongest line, at 742 cm⁻¹, is 85% as strong as the strongest, so a small error could make them change places.", "The Born charges, as means over directions and each element's atoms, are 2.81 for Sr, 5.26 for Bi, 3.76 for V and −2.01 for O. A line's dipole needn't follow from the mean Born charges, since their principal values run from 2.78 to 4.62 for V and from −5.10 to −0.65 for O.", "The remaining notes are on the crystal's structure and ground state.", "Without spin–orbit coupling, a wide gap in r²SCAN of an oxide of Bi is typically within about 10% of the measured edge of absorption."]}, "run_times": {"this_property": ["r²SCAN DFPT Γ-point phonons, permittivity and Born charges with their ground state (34 atoms, 24 k-points, further k-points of its own for the field's response): 2.3 min on 16 vCPUs (Intel Xeon)."]}}